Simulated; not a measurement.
{"property": "migration barrier of a dopant or an impurity", "host": "InGaAs2", "host_structure": "ordered zinc-blende", "guest": "N", "defect": "interstitial N", "charge": 0, "unpaired_electrons": 1, "choice_of_charge": "A rough first look in r²SCAN tried the charges +3, +1, 0 and −1. This one was taken as the lowest of those over part of the gap. It needn't be the stable one at a given Fermi level.", "definition": "The highest point of the lowest path that was found on which the guest can travel without end in at least one direction, counted from the defect's lowest form (a form is a relaxed local minimum), at a fixed charge and spin. As for diffusion in equilibrium, the path needn't pass through that form, though a guest that starts there has to get out of it first. The guest may take a host atom's site while that atom stays beside it (within 3.3 Å for the lowest form, unless the path has a lower one, and about 4.7 Å on the way, or 0.3 Å more in the larger cell). It leaves out the energy to form the defect, and any trapping at others.", "method": "Plane-wave PAW DFT in our DFT code, on the host's r²SCAN lattice, with the supercell fixed and all atoms free. Forms were relaxed from many starts and joined by climbing-image elastic bands, in r²SCAN at 420 eV, in 64 sites with 2×2×2 k-points. The search then went on from its low forms and hops in 144 sites with one mean-value k-point. In all it took 110 relaxations and 53 bands in r²SCAN. r²SCAN's barrier is from single points on the deciding structures, at 520 eV with 2×2×2 k-points. HSE06's adds to each of those the change from r²SCAN to HSE06 in the 64-site cell, where both relaxed the forms and the bands. HSE06 had no search of its own. The number of unpaired electrons was held, and a path on which it changes could be lower. There is no zero-point, thermal, spin–orbit or added dispersion term.", "known_errors": "Against measured barriers of interstitials, r²SCAN missed 13 in covalent semiconductors, mostly silicon, by 0.11 eV on average (at worst 0.75 too low); 5 of H, Li and He in TiO₂, SnO₂ and In₂O₃ by 0.42 eV on average (at worst 1.15 too low); and 10 loosely measured ones, most in nitrides, by 0.43 eV on average (at worst 1.15 too low). HSE06 did about as well. None was of a halogen or in HfO₂, ZrO₂ or Al₂O₃, and a measured barrier can include trapping or be along a harder direction. The search can miss a lower form or path. A second one, with other random starts and twice the effort, moved 3 of 97 barriers by over 0.1 eV. VASP, on the same structures, came within 0.02 eV of 18 r²SCAN barriers of closed-shell defects in hosts with a gap, on average, and 0.11 at worst.", "doubts": ["Some of these results are doubtful; see the notes after them."], "migration_barrier_eV": {"r2SCAN": 0.8, "HSE06": 0.79}, "r2SCAN_barrier_is_for_travel": "within the (0 0 1) plane", "directions": {"about": "These are r²SCAN's as relaxed, and those by extent count from form A. Directions and planes are in the conventional cell, and stand for their equivalents, which together may span more dimensions than one path does. All but the lowest had a lighter search, and so are upper bounds.", "r2SCAN_barriers_by_extent_of_travel_eV": {"within the (0 0 1) plane": 0.81, "in all three dimensions": 1.72}}, "path": {"about": "Structures and energies here are r²SCAN's as relaxed, before the final single points, and energies count from form A. A letter stands for all of a form's copies by symmetry, and a hop may be taken either way. Up to five of the lowest forms are listed, with those on the path. Other atoms than those named may lie well off their sites.", "forms": {"A": {"r2SCAN_energy_eV": 0.0, "is": "N between the sites. Nearest to the guest are 1 As at 1.79 Å and 1 Ga at 1.86 Å."}, "B": {"r2SCAN_energy_eV": 0.01, "is": "N between the sites. Nearest to the guest are 1 As at 1.80 Å, 1 Ga at 1.88 Å and 1 In at 2.19 Å."}, "C": {"r2SCAN_energy_eV": 0.06, "is": "N between the sites. Nearest to the guest are 1 As at 1.78 Å and 2 In at 2.11 Å."}, "D": {"r2SCAN_energy_eV": 0.09, "is": "N between the sites. Nearest to the guest are 1 As at 1.78 Å and 1 Ga at 1.85 Å."}, "E": {"r2SCAN_energy_eV": 0.21, "is": "N between the sites. Nearest to the guest are 1 As at 1.80 Å and 2 Ga at 1.92 Å."}}, "hops": [{"hop": 1, "between": ["A", "B"], "largest_moves": "N by 0.6 Å", "r2SCAN_energies_along_it_eV": [0.0, 0.02, 0.04, 0.03, 0.01]}, {"hop": 2, "between": ["D", "B"], "largest_moves": "N by 2.2 Å", "r2SCAN_energies_along_it_eV": [0.09, 0.4, 0.81, 0.58, 0.22, 0.07, 0.0, 0.04, 0.01], "is_the_highest": true, "its_moments_or_occupations_change_on_the_way": true}, {"hop": 3, "between": ["D", "E"], "largest_moves": "As by 0.7 Å, Ga by 0.7 Å and N by 0.6 Å", "r2SCAN_energies_along_it_eV": [0.09, 0.16, 0.33, 0.38, 0.21]}], "a_sequence_of_hops_that_repeats": [1, 2, 3, 3, 2, 1], "at_the_highest_saddle": "Nearest to the guest are 1 Ga at 1.85 Å and 2 As at 1.97 to 1.99 Å."}, "r2SCAN_as_relaxed_by_sites_in_the_supercell_eV": {"64": 0.82, "144": 0.81, "64, for the larger cell's form and saddle": 0.82}, "structures": {"about": "The cells are the host's r²SCAN ones. The atoms are those within 4.5 Å of the guest, in Å from it, as r²SCAN relaxed them. The saddle needn't lie beside the lowest form.", "space_group": "P-4m2 (115)", "conventional_cell_ang": [[4.153, 0.0, 0.0], [0.0, 4.153, 0.0], [0.0, 0.0, 5.924]], "supercell_ang": [[12.458, 0.0, 11.847], [0.0, 12.458, 11.847], [0.0, -12.458, 11.847]], "lowest_form": ["N 0.00 0.00 0.00", "As -0.01 -1.77 0.24", "Ga -0.01 1.08 -1.52", "In 2.17 -1.34 1.66", "In -2.19 -1.34 1.66", "As -0.01 3.11 -0.15", "As 2.07 0.84 -2.85", "As -2.09 0.84 -2.85", "Ga -0.01 -3.48 -1.53", "As 2.06 0.83 3.10", "In 2.03 2.88 1.46", "As -2.08 0.83 3.10", "In -2.05 2.88 1.46", "As 4.11 -1.27 -0.10", "As -4.13 -1.27 -0.10", "Ga 4.12 0.83 -1.46", "Ga -4.14 0.83 -1.46"], "highest_saddle": ["N 0.00 0.00 0.00", "Ga -1.16 -1.42 0.22", "As -0.45 1.17 1.52", "As 1.52 -0.80 -1.01", "In 1.49 1.14 -2.74", "Ga -0.62 3.27 0.27", "As -3.05 -1.12 -1.20", "As 1.44 3.19 -1.11", "Ga 3.59 -0.97 0.29", "As -0.73 -3.27 1.68", "In 1.49 1.11 3.27", "In -2.69 1.05 -2.63", "As 3.55 1.10 1.65", "In 1.39 -2.98 -2.58", "In -2.63 1.03 3.11", "As -2.71 3.15 -1.07", "As -0.64 1.06 -4.27"]}, "notes_on_the_results": {"doubts": ["In r²SCAN, at the highest saddle, a mostly filled level lies 0.45 eV above the host's conduction edge, so with that method's gap the defect may not hold this charge there."]}, "warnings_in_any_run_including_those_set_aside": {"cutoff_below_recommended": "The cutoff of 420 eV is below the recommended 500 eV.", "changed_spin": "The magnetic moment of an atom or the cell changed by 0.1 Bohr magnetons between two SCF runs.", "lost_moment": "An atom or the cell lost its initial magnetic moment.", "neb_electronic_states": "The barrier may be based on energies from two different electronic states.", "neb_end_point": "The last end point is at least 0.087 eV higher than another geometry on the same side of the energy maximum, so the barrier from this end point is underestimated."}, "run_times": ["a first look at one charge, with several r²SCAN relaxations side by side, in our DFT code (65 atoms): 2,506 s on 16 vCPUs (AMD EPYC).", "a stretch of the search, which is many r²SCAN relaxations and elastic bands, in our DFT code, 9 runs (65 to 145 atoms): 1,434 to 7,044 s each on 32 vCPUs (AMD EPYC).", "r²SCAN single point, in our DFT code, 2 runs (65 atoms): 82 to 98 s each on 16 vCPUs (AMD EPYC).", "r²SCAN single point, at the higher cutoff and on the finer mesh, in our DFT code, 5 runs (145 atoms): 508 to 620 s each on 16 vCPUs (AMD EPYC).", "relaxations in r²SCAN and then in HSE06, in our DFT code, 3 runs (65 atoms): 983 to 1,012 s each on 16 vCPUs (AMD EPYC).", "elastic bands in r²SCAN and then in HSE06, with their ends' relaxations, in our DFT code, 2 runs (65 atoms): 3,381 to 3,652 s each on 32 vCPUs (AMD EPYC).", "HSE06 single point, in our DFT code (65 atoms): 694 s on 16 vCPUs (AMD EPYC)."]}